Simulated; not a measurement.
{"formula": "Rb2CaCdCl6", "space_group": "Fm-3m", "property": "relaxed structure and formation energy", "method": {"name": "r²SCAN+rVV10", "program": "dft"}, "notes": ["A learned potential took the relaxation's first steps, and DFT finished it. No distortion of lower symmetry was looked for, except any that an order of spins or orbitals brings, so the crystal may be unstable against one.", "The hull is built from a list of measured and predicted phases of these elements, in the same method. Most of those were relaxed by a learned potential and then loosely by DFT, which in a few left the potential's cell as it was.", "The formation energy is relative to bcc Rb, fcc Ca, hcp Cd and Cl₂ molecules.", "Our list of phases has no other structure of this formula, so none was compared.", "The gap of a halide in r²SCAN+rVV10 is typically 25 to 35% too narrow, by our tests."], "structure": {"cell": {"a": 10.505}, "sites": [["Rb", "8c", 0.25, 0.25, 0.25], ["Ca", "4a", 0, 0, 0], ["Cd", "4b", 0.5, 0.5, 0.5], ["Cl", "24e", 0.2535, 0, 0]], "relaxed_in": "r²SCAN+rVV10", "before_relaxation": {"source": "a calculated one from the Alexandria database", "space_group": "Fm-3m", "cell": {"a": 10.705}, "sites": [["Rb", "8c", 0.25, 0.25, 0.25], ["Ca", "4a", 0, 0, 0], ["Cd", "4b", 0.5, 0.5, 0.5], ["Cl", "24e", 0.2532, 0, 0]]}}, "values": {"formation_energy_eV_per_atom": -2.214, "energy_above_hull_meV_per_atom": 24, "cohesive_energy_eV_per_atom": 3.52, "band_gap_eV": 4.93, "gap_is_direct": true, "least_direct_gap_eV": 4.93, "density_g_per_cm3": 3.07, "volume_Å3_per_atom": 28.98, "magnetic_order": "none", "dimensions_of_bonding": 3, "is_polar": false, "nearest_neighbours_Å": {"Cd–Cl": 2.59, "Ca–Cl": 2.66, "Rb–Cl": 3.71}, "neighbours": {"Rb": "12 Cl at 3.71 Å [RbCl₁₂ cuboctahedron]", "Ca": "6 Cl at 2.66 Å [CaCl₆ octahedron]", "Cd": "6 Cl at 2.59 Å [CdCl₆ octahedron]", "Cl": "1 Cd at 2.59 Å, 1 Ca at 2.66 Å and 4 Rb at 3.71 Å"}, "lowest_mixture_of_other_formulas": [{"formula": "RbCaCl3", "space_group": "Pnma", "share_of_atoms": 0.5, "formation_energy_eV_per_atom": -2.646, "structure_is_from": "Alexandria"}, {"formula": "RbCdCl3", "space_group": "Pnma", "share_of_atoms": 0.5, "formation_energy_eV_per_atom": -1.829, "structure_is_from": "the Materials Project"}], "energy_above_that_mixture_meV_per_atom": 24}, "notes_on_the_results": {"notes": ["Through its 6 Cl, Ca shares corners with 6 Cd. Through its 6 Cl, Cd shares corners with 6 Ca. That count leaves out Rb.", "No moments survive from a start with parallel spins.", "The band gap is direct, at Γ."], "on_the_method": {"known_error": "On compounds with a large volume per atom in our tests, it missed measured formation enthalpies by 0.06 eV per atom and volumes by 1.7% on average. Its competing phases and elements may have used any of our builds. Put on one zero, their energies agreed within 0.13 meV per atom in nine of ten, but about one magnetic run in fifty ended in another state."}}, "run_times": {"relaxation_and_ground_state": ["The learned potential PET-MAD, first guess at the structure, which DFT may not use (10 atoms): 7 s on 4 vCPUs (AMD EPYC).", "r²SCAN+rVV10 single point (10 atoms, 3×3×3 k-mesh, spin-polarised): 18 s on 4 vCPUs (Intel Xeon).", "r²SCAN+rVV10 relaxation, 2 runs (10 atoms): 9 s (5×5×5 k-mesh, 2 steps) and 13 s (3×3×3 k-mesh, 5 steps) on 4 vCPUs (Intel Xeon).", "r²SCAN+rVV10 single point with band energies, 2 runs (10 atoms, 3×3×3 k-mesh): 8 s (bands at 2 k-points) and 9 s (bands at 20 k-points) on 4 vCPUs (Intel Xeon).", "Together these used 4.3 vCPU-minutes."]}}